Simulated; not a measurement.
{"formula": "Y3RhPt2ZnSn2", "space_group": "Amm2", "property": "optical response and colour of a metal", "method": {"name": "r²SCAN", "program": "dft", "known_error": "In our tests on 21 metals, its reflectance near 633 nm missed the measured one by 4 percentage points in the median, but by 19 to 28 in copper, TiN and AuAl₂, and in an earlier test by 38 in VN."}, "notes": ["The spectrum is that of independent particles, without local fields or spin–orbit coupling. The free electrons' damping isn't calculated, but taken as 0.1 eV. The transitions between bands are smeared by 0.1 eV, and their lifetimes, which would smooth peaks and dips, are left out.", "A reflectance is a flat surface's at normal incidence, and the colour is that of its mirror reflection in daylight. They and ε are means over polarisations. The film is free-standing and has that mean ε, and the sunlight is AM1.5G. The sphere is far smaller than the wavelength, and a value for a range is a mean over photon energy. The dip is the lowest clear local minimum from 390 to 750 nm, and its place is only rough.", "The lowest plasmon is taken as the first energy at which ε₁ rises through zero with an ε₂ under 2, or under 5 if that zero is sharp. The strongest peak of energy loss can lie far higher. Over 8 eV ε₁ often grazes zero, so the plasmon can be many eV wide, and another zero could have counted. Its energy hasn't been tested against measurement."], "values": {"unscreened_plasma_energy_of_free_electrons_eV": 3.65, "least_unscreened_plasma_energy_over_polarisations_eV": 2.8, "polarisation_of_plasmon_and_onset": "along a", "lowest_plasmon_eV": 14.72, "interband_onset_eV": null, "reflectance_percent": {"450 nm": 48, "550 nm": 47, "633 nm": 46, "650 nm": 45}, "permittivity_at_633_nm": {"ε1": 7.4, "ε2": 17}, "dip_in_reflectance": {"wavelength_nm": 740, "reflectance_percent": 43}, "interband_ε2": {"0.5 eV": 44, "0.75 eV": 27, "1 eV": 20, "1.25 eV": 21, "1.5 eV": 14, "2 eV": 17, "3 eV": 16, "5 eV": 8.5}, "colour_CIELAB": {"L*": 74, "a*": 0, "b*": -1, "C*": 1}, "sunlight_absorbed_by_an_opaque_piece_percent": 48, "daylight_through_a_10_nm_film_percent": 26, "width_of_hyperbolic_range_eV": 0.0, "absorption_of_a_small_sphere_in_water_um2_per_um3": {"400 to 700 nm": 13, "700 to 1350 nm": 7.4}, "mean_interband_ε2_from_800_to_2500_nm": 23}, "structure": {"cell": {"a": 3.8, "b": 13.026, "c": 7.536}, "sites": [["Y", "2a", 0, 0, 0], ["Y", "4d", 0, 0.1971, 0.3736], ["Rh", "2a", 0, 0, 0.5745], ["Pt", "4e", 0.5, 0.1664, 0.0798], ["Zn", "2b", 0.5, 0, 0.3194], ["Sn", "4e", 0.5, 0.1263, 0.7073]], "relaxed_in": "r²SCAN", "starting_structure": "a calculated one from the Open Quantum Materials Database"}, "ground_state": {"method": "r²SCAN", "program": "dft", "energy_above_hull_meV_per_atom": 28, "magnetic_order": "none"}, "notes_on_the_results": {"notes": ["The free electrons' plasma energy is 3.65 eV (4.7 along a, 3.2 along b and 2.8 along c). The plasmon is given for light polarised along a, where the crystal conducts best. That polarisation's ε₁ first rises through zero at 1.47 eV, but with an ε₂ of 11 that is too damped to count as a plasmon. The lowest zero that is sharp, or has little loss, is the plasmon at 14.72 eV.", "Up to 8 eV, the mean ε₂ of the transitions between bands has a local peak of 17 at 2.1 eV. For light polarised along a, the ε₂ of the transitions between bands is already over 1 at 0.3 eV, the lowest energy that is looked at, so no onset is given. A clear window, in which it stays under 1 just above the plasmon, is looked for only where the plasmon lies under 5 eV.", "At 633 nm, depending on the polarisation, it reflects 45% along a, 46% along b and 48% along c, a contrast of 3 points.", "The absorption of a small sphere of it in water has no strong, clear peak between 0.5 and 5 eV, but rises to 62 μm² per μm³ by 5 eV. The sphere's plasmon needs ε₁ near −3.5 and a small ε₂.", "From 3.42 eV to 4.10 eV, ε₁ is negative for one polarisation and positive for another, and that is the widest of several such stretches. But to count as hyperbolic it has to be larger in size than ε₂ in both, and no such range is 0.05 eV wide. Within that stretch it comes nearest at 3.92 eV, where ε is −1.5 + 11i along a, −1.8 + 12i along b and 2.2 + 14i along c."]}, "run_times": {"this_property": ["r²SCAN single point with independent-particle optics (9 atoms, 360 k-points, 90-point k-mesh for the optics, 150 bands, k·p interpolation between the k-points): 2.0 min on 4 vCPUs (AMD EPYC)."]}}